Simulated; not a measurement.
{"formula": "C7H15B10CoS2", "space_group": "P-1", "property": "refractive index and optical absorption", "method": {"name": "r²SCAN+rVV10 by independent particles, moved to HSE06's gap, without excitons, local fields, phonons or spin–orbit coupling", "program": "dft", "known_error": "We have no test on magnets, and in our tests on 54 other crystals with direct gaps over 1.2 eV, it missed the refractive index measured below the gap by 3% on average."}, "notes": ["In a magnet one shift for all transitions is crude, and those within an ion's own shell, which colour many such crystals, are missing.", "HSE06 can open a false gap in a magnetic chalcogenide, pnictide or intermetallic compound of V, Cr, Fe, Co or Ni that is really a metal, or make a real gap far too wide: in one of our tests three times the measured one.", "The onsets share the error of HSE06's gap. In our tests on 44 magnetic insulators of 3d metals, HSE06 missed the measured gap, mostly an edge of absorption, by 0.7 eV on average, and was usually too wide.", "Coordinates of k are in the reciprocal axes of the conventional cell.", "The remaining notes are on the crystal's structure and ground state.", "Without a U, the gap in r²SCAN+rVV10 of a compound with moments on an open d shell can be several times too narrow.", "r²SCAN+rVV10 can choose the wrong magnetic order, or give one to a crystal that really has none."], "caution": "The crystal's structure or ground state is in some doubt; see the notes after the results.", "structure": {"cell": {"a": 7.034, "b": 10.259, "c": 11.117, "alpha": 62.36, "beta": 82.03, "gamma": 84.54}, "sites": [["Co", "1a", 0, 0, 0], ["Co", "1h", 0.5, 0.5, 0.5], ["B", "2i", -0.0004, 0.2472, 0.3448], ["B", "2i", 0.0557, 0.4365, 0.2547], ["B", "2i", 0.0959, 0.3244, 0.1704], ["B", "2i", 0.1102, 0.3288, 0.424], ["B", "2i", 0.1798, 0.1472, 0.2896], ["B", "2i", 0.19, 0.1519, 0.4455], ["B", "2i", 0.2687, 0.4532, 0.1428], ["B", "2i", 0.3447, 0.2747, 0.1634], ["B", "2i", 0.4034, 0.1682, 0.3334], ["B", "2i", 0.4591, 0.3561, 0.241], ["C", "2i", 0.1569, 0.1202, 0.8198], ["C", "2i", 0.1835, 0.9668, 0.8585], ["C", "2i", 0.2138, 0.145, 0.9255], ["C", "2i", 0.256, 0.8969, 0.9883], ["C", "2i", 0.275, 0.0069, 0.0298], ["C", "2i", 0.2764, 0.4443, 0.2994], ["C", "2i", 0.3523, 0.2821, 0.4078], ["H", "2i", 0.0022, 0.343, 0.0822], ["H", "2i", 0.0523, 0.4609, 0.7671], ["H", "2i", 0.0532, 0.3582, 0.5137], ["H", "2i", 0.0957, 0.2019, 0.7296], ["H", "2i", 0.1608, 0.7903, 0.6161], ["H", "2i", 0.1466, 0.9119, 0.8028], ["H", "2i", 0.147, 0.0355, 0.29], ["H", "2i", 0.177, 0.0536, 0.5574], ["H", "2i", 0.2042, 0.2488, 0.9291], ["H", "2i", 0.2835, 0.7804, 0.0482], ["H", "2i", 0.3034, 0.5661, 0.0448], ["H", "2i", 0.3193, 0.9879, 0.126], ["H", "2i", 0.4298, 0.2578, 0.0716], ["H", "2i", 0.3854, 0.5984, 0.7806], ["H", "2i", 0.4684, 0.9195, 0.6293], ["S", "2i", 0.3447, 0.5949, 0.3211], ["S", "2i", 0.4901, 0.2762, 0.5334]], "relaxed_in": "r²SCAN+rVV10", "starting_structure": "a measured one from the Crystallography Open Database"}, "values": {"refractive_index_at_long_wavelengths": 1.91, "electronic_permittivity": 3.66, "refractive_index_at_589_nm": 2.01, "refractive_index_at_589_nm_by_polarisation": {"at 42° from a": 1.9, "at 53° from b": 1.97, "at 40° from b": 2.14}, "birefringence_at_long_wavelengths": 0.156, "birefringence_at_589_nm": 0.243, "abbe_number": null, "onset_of_direct_absorption_at_1_per_μm_eV": 2.68, "onset_above_band_gap_eV": 0.18, "onset_of_direct_absorption_at_10_per_μm_eV": 2.68, "direct_absorption_at_589_nm_per_μm": 0, "efficiency_of_an_ideal_solar_cell_0.5_μm_thick_by_direct_absorption_percent": 4.4}, "ground_state": {"method": "r²SCAN+rVV10", "program": "dft", "energy_above_hull_meV_per_atom": 202, "magnetic_order": "ferromagnetic", "kind_of_order_is_decided_in_this_method": false}, "notes_on_the_results": {"notes": ["Every transition is moved up by 1.07 eV, which makes the least direct gap 2.68 eV, as in HSE06. The band gap in HSE06 is 2.50 eV, and without a phonon or the flip of a spin nothing is absorbed between the two.", "The transition across r²SCAN+rVV10's least direct gap, at the zone-boundary point k = (0.5, 0.5, 0), is weak: its Kane energy 2|p|²/m is 0.27 eV, as a mean over polarisations. The first transition at that point whose mean Kane energy is 1 eV or more lies 1.53 eV higher. But absorption is strong just above that gap, so the transition across the least direct gap doesn't describe the edge.", "Some polarisation reaches 1 per μm at 2.68 eV, and each has done so by 3.36 eV. But they don't all reach it at once until 3.73 eV.", "Up to 10 eV, the mean ε₂, smoothed by 0.1 eV, has 5 peaks, of which the lowest in energy and the most prominent are 1.1 at 3.8 eV, 1.6 at 4.3 eV, 2.7 at 5.3 eV and 5.5 at 8.5 eV.", "The mean index rises by 0.2030 from 656 to 486 nm, for an Abbe number of 5.0, which doesn't count, since the crystal absorbs at or near those wavelengths.", "Sunlight (AM1.5G) offers 6.1 mA/cm² above the band gap of 2.50 eV, of which a film 500 nm thick on a mirror, with no reflection at its front, absorbs 2.2 by direct transitions. With only the radiative loss of a perfect absorber with that gap, a film's efficiency would be 4.4%.", "The remaining notes are on the crystal's structure and ground state.", "Its volume ends 7% smaller than in the measured structure from which it began. The calculation leaves out thermal and zero-point expansion.", "The magnetic order is undecided, since the lowest states are too close to rank with confidence. The spins lie 7.0 Å or more apart and hardly couple, so they would be paramagnetic at all but the lowest temperatures."]}, "run_times": {"this_property": ["HSE06 single point with band energies (70 atoms, 12 k-points, bands at 7 k-points, spin-polarised): 4.0 min on 32 vCPUs (Intel Xeon).", "r²SCAN+rVV10 single point with independent-particle optics (70 atoms, 96 k-points, 48-point k-mesh for the optics, 283 bands, k·p interpolation between the k-points, spin-polarised): 3.8 min on 16 vCPUs (Intel Xeon).", "r²SCAN+rVV10 single point with independent-particle optics (70 atoms, 96 k-points, 1 k-point for the optics, 101 empty bands, spin-polarised): 6.2 min on 16 vCPUs (Intel Xeon).", "Together these used 4.8 vCPU-hours."]}}